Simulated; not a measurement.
{"formula": "Ba2RuN3", "space_group": "Cmce", "property": "plasma frequency and Fermi velocity", "method": {"name": "r²SCAN", "program": "The DFT code and BoltzTraP2 26.3.1", "known_error": "In our tests on 28 metals, its plasma frequencies missed the measured ones by 13% in the median and were mostly too high, most of all in the magnets Fe and FeSn, at 1.7 and 2.6 times the measured."}, "notes": ["BoltzTraP2 interpolated the bands from 605 irreducible k-points. The sums over the Fermi surface are at 300 K, without spin–orbit coupling. The plasma frequency is Drude's, unscreened. All electrons are taken to have one mean free path λ, which isn't calculated. Correlations that make electrons heavier are left out.", "These are the figures of the magnetic order that is given, and can change much with that order."], "caution": "The crystal's structure or ground state is in some doubt; see the notes after the results.", "structure": {"cell": {"a": 5.94, "b": 11.766, "c": 13.012}, "sites": [["Ba", "8f", 0, 0.0628, 0.139], ["Ba", "8f", 0, 0.1389, 0.5811], ["Ru", "8f", 0, 0.2421, 0.3359], ["N", "8e", 0.25, 0.2675, 0.25], ["N", "8f", 0, 0.0864, 0.3687], ["N", "8f", 0, 0.1609, 0.949]], "relaxed_in": "r²SCAN", "starting_structure": "a calculated one from the Materials Project"}, "values": {"plasma_frequency_eV": 1.41, "rms_fermi_velocity_1e5_m_per_s": 1.78, "resistivity_times_mean_free_path_1e-16_ohm_m2": 48.3, "lowest_plasma_frequency_eV": 0.91, "highest_plasma_frequency_eV": 1.95, "resistivity_times_mean_free_path_along_best_axis_1e-16_ohm_m2": 28.1, "resistivity_times_mean_free_path_along_worst_axis_1e-16_ohm_m2": 91.7, "spin_polarisation_of_current_percent": 1}, "ground_state": {"method": "r²SCAN", "program": "dft", "energy_above_hull_meV_per_atom": 72, "magnetic_order": "ferromagnetic"}, "notes_on_the_results": {"notes": ["The plasma frequency is 1.95 eV along a, 1.14 along c and 0.91 along b, with a root mean square of 1.41.", "The resistivity times λ is 28.1 × 10⁻¹⁶ Ω m² along a, 63.7 along c and 91.7 along b, with a harmonic mean of 48.3.", "The mean plasma frequency is 1.00 eV for the majority spin and 0.99 eV for the minority spin, which add in squares. In these sums the two spins have 0.15 and 0.30 states per eV and atom, with root-mean-square velocities of 2.20 and 1.53 × 10⁵ m/s. With one relaxation time, the current's spin polarisation is 1%, in favour of the majority spin.", "The remaining notes are on the crystal's structure and ground state.", "DFT often gives a metal weak moments that the real one lacks, so this one's may not be real."]}, "run_times": {"this_property": ["r²SCAN single point with band energies, 8 runs (24 atoms, 288 k-points, spin-polarised): from 57 s (bands at 40 k-points) to 2.5 min (bands at 320 k-points) on 16 vCPUs (AMD EPYC), summing to 13 min.", "BoltzTraP2, band interpolation and Boltzmann transport, 4 runs (24 atoms): from 3 s (17 bands, 40 irreducible k-points) to 4 s (17 bands, 605 irreducible k-points) on 4 vCPUs (AMD EPYC), summing to 13 s.", "Together these used 3.6 vCPU-hours."]}}